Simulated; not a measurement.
{"formula": "NaPb2PuCl8", "space_group": "P2/m", "property": "Bader charges", "method": {"name": "r²SCAN+U (U = 1 eV on Pu), with Bader's analysis of the density", "program": "our DFT code", "known_error": "In our tests on over 100 crystals, our DFT code's and VASP's mean charges of an element differed by 0.01 e in the median, and by about 0.3 e at most, in perchlorates, where our DFT code's match a calculation with all the electrons."}, "notes": ["A Bader charge is not an oxidation state: in a salt it's usually smaller, and in an alloy it also counts how the atoms share the space.", "Our own script averages the atoms' charges, and gives any maximum of the density on a bond between two like atoms of a non-metal or metalloid to those atoms.", "The values leave out spin–orbit coupling.", "The remaining notes are on the crystal's structure and ground state.", "With spin–orbit coupling a gap in r²SCAN+U is usually too narrow, so it needn't be nearer the real one than the gap without.", "r²SCAN+U can choose the wrong magnetic order, or give one to a crystal that really has none."], "caution": "The crystal's structure or ground state is in some doubt; see the notes after the results.", "structure": {"cell": {"a": 6.451, "b": 8.656, "c": 6.66, "beta": 90.27}, "sites": [["Na", "1a", 0, 0, 0], ["Pb", "2l", 0.5, 0.2394, 0.5], ["Pu", "1b", 0, 0.5, 0], ["Cl", "2m", 0.2628, 0, 0.6632], ["Cl", "2n", 0.2439, 0.5, 0.6657], ["Cl", "4o", 0.2289, 0.258, 0.15]], "relaxed_in": "r²SCAN+U (U = 1 eV on Pu)", "starting_structure": "a calculated one from the Alexandria database"}, "values": {"mean_charges_e": {"Na": 0.9, "Pb": 1.36, "Pu": 2.08, "Cl": -0.71}, "mean_basin_volumes_Å3": {"Na": 9.8, "Pb": 24.7, "Pu": 20.8, "Cl": 35.5}}, "ground_state": {"method": "r²SCAN+U", "program": "our DFT code", "energy_above_hull_meV_per_atom": 37, "magnetic_order": "ferromagnetic", "kind_of_order_is_decided_in_this_method": false}, "notes_on_the_results": {"notes": ["The basins leave out 2% of the cell, where the density is under 0.001 electrons per bohr³.", "The remaining notes are on the crystal's structure and ground state.", "The ground state's moments on plutonium are the spins alone, without the orbital moments that spin–orbit coupling brings. The real moments on plutonium, and their order, may be quite different, or they may vanish.", "The magnetic order is undecided, since the lowest states are too close to rank with confidence."]}, "run_times": {"this_property": ["Our DFT code, r²SCAN+U single point with Bader charges (12 atoms, 108 k-points, spin-polarised): 58 s on 16 vCPUs (Intel Xeon)."]}}